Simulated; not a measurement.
{"material": "amorphous SiO₂/largely crystalline HfO₂ with an oxide layer of 75% La and 25% Tl", "family": "dipole layers between amorphous silica and largely crystalline hafnia", "design": {"dopant": "Tl", "codopant": "La", "share": 75}, "added_cations_1e14_per_cm2": {"La": 5.44, "Tl": 1.81}, "method": "Learned potentials made this structure. NEP89 quenched the two films, and PET-MAD relaxed them, and then, with every mass set to 25 u, melted the middle of the stack at 5000 K, held it at 3200 K for 4.5 ps, cooled it to 1400 K in 9 ps and then to 100 K, and relaxed it. r²SCAN at 500 eV (PAW, Γ point, dipole correction) then relaxed it for up to 12 steps, towards 0.12 eV/Å. Atoms tagged 0 stayed where the potentials put them, and those tagged 2 moved as one body. The undoped stacks' and crystalline oxides' values were calculated beforehand in the DFT code, with the same PAW files. A threshold shift is the vacuum step of a blank, which is the same stack with a layer of HfO₂, less this stack's.", "check_against_measurements": "This method missed its check: for six elements, differences between mean shifts were 0.32 V off, where 0.25 was allowed and predicting no change gives 0.44. That supports a large change's direction, and not its size. The other quantities are unchecked. No measured shift was compared for Tl.", "limits": "There is no silicon channel, gate metal or fixed charge, and the layer was put at the interface by hand. The potentials have no explicit long-range electrostatics. PET-MAD's energies favour large dipoles more than r²SCAN's do, so it probably exaggerates differences between layers. The slab's free faces can set its gap. The melt's height is fixed by an assumed volume for each oxide, which the added thickness mostly repeats.", "note": "This is one small glass. Its step scatters from glass to glass by 0.6 to 1.2 V, depending on the layer, so only the mean of many is a prediction. A state's shares are as the DFT code divides it among the atoms, and another division would give other shares.", "zero_of_the_shifts": "The blank only adds HfO₂ to HfO₂, which should shift nothing, yet its vacuum step lies 0.26 ± 0.05 V from that of the stack with no layer, for an unknown cause. So the zero of these shifts is unsure by about that much, and those from the blank were mostly more negative than the measured ones.", "threshold_shift_of_all_cells_V": {"mean": -0.825, "standard_error": 0.069, "cells": 127, "mean_from_the_stack_with_no_layer": -0.556}, "r2SCAN": {"vacuum_step_hafnia_less_silica_eV": -1.861, "slab_gap_eV": 3.81, "highest_filled_state_shares": {"O": 0.86, "Si": 0.02, "Hf": 0.02, "Tl": 0.08, "La": 0.03}, "lowest_empty_state_shares": {"O": 0.34, "Si": 0.01, "Hf": 0.02, "Tl": 0.46, "La": 0.17}, "threshold_shift_V": 0.77, "largest_force_left_eV_per_angstrom": 0.098, "dopants": {"La": {"effective_coordination_number": 5.69, "oxygen_bond_angstrom": 2.436, "share_of_its_oxygens_on_Si": 0.5, "share_of_its_oxygens_on_Hf": 0.57}, "Tl": {"effective_coordination_number": 3.29, "oxygen_bond_angstrom": 2.719, "share_of_its_oxygens_on_Si": 0.83, "share_of_its_oxygens_on_Hf": 0.17}}, "Si_O_Si_bridges": 42, "oxygens_on_one_Si": 13, "O_O_bonds": 0}, "structure_from_the_learned_potentials": {"cell_angstrom": [10.5, 10.5, 29.0], "elements": "O O O Si O O Si Si O O O O O O Si O O Si Si O O O Si O O Si Si Si Si O O O Si Si O O O O O O O O O Si O Si O O O O O O Si Si Si O Si O Si O Si O O Si O Si Si O O O O O O O Hf Hf O O O Hf O O O Hf O Hf Hf O O O O Hf O Hf O O Hf O Hf O Hf O O Hf O Hf O O O O O O Hf O O O O Hf Hf Hf O O O O O Hf O Hf O O O Hf Hf Hf O O Hf O Hf O O O O O O O O O O O O O O Tl La O La La La Tl La La", "tags": "010101000100110001111001111100000010100001110011001100111000000011110011212111122111122221111111211112222122122221112211222111121211211221221121111111111111111111", "positions_angstrom": [[1.491, 1.993, 8.629], [2.053, 4.262, 10.108], [9.067, 2.102, 5.123], [2.246, 8.893, 11.159], [9.126, 8.83, 7.28], [2.332, 3.017, 12.431], [10.117, 4.784, 8.004], [3.852, 3.66, 6.292], [1.049, 8.034, 7.347], [5.385, 8.478, 9.906], [8.272, 7.332, 5.28], [5.706, 0.946, 7.85], [7.255, 2.05, 9.641], [0.358, 10.187, 8.516], [5.2, 6.271, 6.906], [8.322, 10.027, 5.085], [3.523, 3.583, 7.852], [1.041, 0.688, 9.53], [1.722, 4.402, 11.716], [2.323, 5.611, 12.555], [0.833, 8.257, 11.659], [2.605, 4.09, 5.379], [10.39, 8.672, 8.283], [2.155, 10.338, 10.384], [8.005, 4.378, 11.631], [10.083, 0.474, 12.073], [6.756, 9.127, 10.543], [9.422, 4.965, 11.187], [1.323, 4.971, 5.754], [8.034, 4.657, 5.476], [4.728, 7.453, 5.9], [4.507, 6.543, 8.354], [7.152, 0.854, 8.601], [3.943, 8.838, 6.196], [2.905, 7.847, 10.093], [4.949, 4.838, 6.202], [9.858, 4.839, 9.606], [9.481, 3.463, 7.3], [6.614, 1.457, 5.404], [8.233, 0.871, 7.382], [0.058, 4.29, 5.014], [7.419, 9.941, 9.327], [0.767, 0.514, 13.14], [4.106, 7.98, 9.027], [1.112, 4.947, 7.382], [1.286, 8.006, 5.735], [10.439, 1.131, 10.633], [3.686, 2.345, 10.167], [4.82, 10.1, 5.77], [6.773, 6.34, 7.167], [0.118, 4.143, 11.995], [9.981, 7.908, 9.599], [9.26, 3.594, 5.683], [5.319, 1.043, 6.259], [2.666, 3.081, 9.124], [3.084, 8.952, 12.548], [3.748, 2.452, 11.792], [9.29, 6.03, 7.365], [9.034, 8.709, 5.656], [0.013, 8.662, 5.006], [8.076, 6.075, 6.284], [2.578, 8.879, 5.346], [1.52, 6.485, 5.257], [8.101, 0.973, 5.759], [6.48, 10.114, 11.799], [0.583, 4.283, 16.602], [9.575, 8.014, 11.166], [9.619, 6.485, 11.81], [3.565, 8.89, 7.775], [4.25, 2.17, 5.863], [7.793, 7.934, 10.986], [8.875, 1.414, 12.674], [6.919, 5.247, 23.287], [0.381, 1.727, 21.268], [4.207, 5.484, 23.387], [4.459, 0.637, 19.576], [3.098, 6.424, 15.256], [4.743, 2.554, 19.488], [1.912, 3.191, 19.849], [4.323, 1.582, 23.426], [8.231, 0.133, 23.429], [2.49, 8.46, 17.868], [4.426, 3.17, 16.557], [1.987, 6.743, 18.645], [2.807, 1.095, 18.471], [6.988, 7.175, 22.601], [1.425, 3.44, 21.818], [5.285, 7.197, 23.82], [0.004, 3.365, 23.406], [0.777, 10.235, 19.943], [4.865, 3.528, 12.292], [4.779, 7.417, 15.606], [2.504, 6.739, 20.5], [9.584, 9.95, 16.481], [8.327, 1.162, 21.074], [10.283, 8.507, 15.355], [9.581, 8.955, 23.222], [4.846, 10.401, 17.587], [6.769, 9.043, 18.071], [3.121, 8.963, 15.241], [2.686, 10.153, 16.895], [8.047, 7.933, 23.994], [8.334, 6.057, 21.456], [9.197, 4.984, 22.981], [5.714, 1.831, 21.994], [5.411, 1.472, 16.278], [2.737, 1.991, 22.345], [4.917, 5.271, 21.572], [9.591, 3.859, 16.122], [2.353, 4.897, 22.824], [3.002, 10.374, 23.586], [8.506, 8.888, 21.512], [6.409, 3.753, 21.839], [5.662, 5.83, 14.812], [5.552, 7.675, 17.413], [0.514, 5.562, 17.626], [10.28, 6.644, 23.467], [4.196, 8.811, 23.056], [4.163, 10.185, 13.842], [9.637, 8.97, 19.841], [4.654, 3.532, 23.901], [5.515, 10.392, 23.547], [8.042, 3.171, 22.885], [0.113, 7.29, 19.608], [1.424, 3.056, 17.362], [0.775, 1.639, 18.965], [9.591, 2.687, 18.847], [9.408, 1.676, 22.764], [8.097, 7.833, 18.933], [0.229, 0.227, 23.374], [9.125, 0.791, 15.219], [7.838, 1.876, 19.182], [6.851, 10.491, 21.921], [3.334, 3.441, 18.301], [3.518, 0.896, 15.395], [2.9, 7.225, 23.282], [1.71, 0.095, 21.853], [5.536, 8.734, 14.254], [1.316, 6.702, 22.075], [5.821, 8.646, 21.653], [3.578, 10.106, 21.083], [0.074, 4.978, 21.332], [0.858, 8.671, 22.19], [6.421, 0.034, 19.726], [8.905, 10.337, 18.497], [4.128, 1.039, 12.377], [9.334, 9.497, 11.967], [7.324, 3.659, 20.06], [7.601, 9.291, 16.323], [3.306, 5.345, 18.138], [6.978, 1.744, 17.42], [0.794, 0.362, 17.132], [1.379, 4.354, 15.166], [8.185, 5.77, 14.838], [7.635, 9.82, 13.88], [5.984, 0.927, 14.449], [0.011, 2.403, 14.307], [6.877, 2.23, 11.752], [1.484, 7.558, 14.026], [5.869, 6.059, 11.766], [9.054, 5.463, 19.348], [3.704, 4.415, 14.486]]}, "structure_after_r2SCAN": {"cell_angstrom": [10.5, 10.5, 29.0], "elements": "O O O Si O O Si Si O O O O O O Si O O Si Si O O O Si O O Si Si Si Si O O O Si Si O O O O O O O O O Si O Si O O O O O O Si Si Si O Si O Si O Si O O Si O Si Si O O O O O O O Hf Hf O O O Hf O O O Hf O Hf Hf O O O O Hf O Hf O O Hf O Hf O Hf O O Hf O Hf O O O O O O Hf O O O O Hf Hf Hf O O O O O Hf O Hf O O O Hf Hf Hf O O Hf O Hf O O O O O O O O O O O O O O Tl La O La La La Tl La La", "tags": "010101000100110001111001111100000010100001110011001100111000000011110011212111122111122221111111211112222122122221112211222111121211211221221121111111111111111111", "positions_angstrom": [[1.491, 1.993, 8.629], [2.088, 4.235, 10.084], [9.067, 2.102, 5.123], [2.248, 8.857, 11.115], [9.126, 8.83, 7.28], [2.368, 2.926, 12.369], [10.117, 4.784, 8.004], [3.852, 3.66, 6.292], [1.049, 8.034, 7.347], [5.378, 8.448, 9.892], [8.272, 7.332, 5.28], [5.706, 0.946, 7.85], [7.245, 2.066, 9.626], [0.327, 10.193, 8.508], [5.2, 6.271, 6.906], [8.322, 10.027, 5.085], [3.523, 3.583, 7.852], [1.027, 0.695, 9.503], [1.794, 4.336, 11.691], [2.461, 5.522, 12.509], [0.874, 8.178, 11.665], [2.605, 4.09, 5.379], [10.39, 8.672, 8.283], [2.103, 10.316, 10.379], [8.074, 4.28, 11.684], [10.127, 0.482, 11.978], [6.736, 9.07, 10.563], [9.456, 4.919, 11.197], [1.323, 4.971, 5.754], [8.034, 4.657, 5.476], [4.728, 7.453, 5.9], [4.507, 6.543, 8.354], [7.152, 0.854, 8.601], [3.943, 8.838, 6.196], [2.867, 7.82, 10.031], [4.949, 4.838, 6.202], [9.862, 4.818, 9.61], [9.481, 3.463, 7.3], [6.614, 1.457, 5.404], [8.233, 0.871, 7.382], [0.058, 4.29, 5.014], [7.398, 9.974, 9.406], [0.827, 0.532, 13.015], [4.098, 7.968, 9.011], [1.112, 4.947, 7.382], [1.286, 8.006, 5.735], [10.423, 1.209, 10.566], [3.697, 2.269, 10.121], [4.82, 10.1, 5.77], [6.773, 6.34, 7.167], [0.188, 4.144, 12.0], [10.024, 7.852, 9.575], [9.26, 3.594, 5.683], [5.319, 1.043, 6.259], [2.681, 3.05, 9.107], [3.202, 8.889, 12.428], [3.78, 2.369, 11.738], [9.29, 6.03, 7.365], [9.034, 8.709, 5.656], [0.013, 8.662, 5.006], [8.076, 6.075, 6.284], [2.578, 8.879, 5.346], [1.52, 6.485, 5.257], [8.101, 0.973, 5.759], [6.362, 9.952, 11.885], [0.972, 3.95, 16.574], [9.622, 7.963, 11.133], [9.616, 6.447, 11.802], [3.565, 8.89, 7.775], [4.25, 2.17, 5.863], [7.827, 7.919, 10.989], [8.889, 1.32, 12.65], [7.397, 4.821, 23.143], [0.859, 1.303, 21.123], [4.685, 5.058, 23.243], [4.915, 0.26, 19.424], [3.317, 6.16, 15.275], [5.204, 2.176, 19.362], [2.376, 2.809, 19.726], [4.801, 1.155, 23.282], [8.709, -0.294, 23.285], [3.045, 8.098, 17.66], [4.844, 2.868, 16.433], [2.491, 6.425, 18.529], [3.255, 0.748, 18.344], [7.466, 6.748, 22.456], [1.902, 3.014, 21.674], [5.763, 6.771, 23.676], [0.482, 2.938, 23.262], [1.227, 9.817, 19.793], [4.893, 3.458, 12.237], [4.996, 7.189, 15.522], [3.011, 6.423, 20.378], [9.948, 9.721, 16.346], [8.805, 0.734, 20.931], [10.501, 8.275, 15.154], [10.059, 8.528, 23.078], [5.276, 10.049, 17.439], [7.186, 8.658, 17.931], [3.435, 8.706, 15.031], [3.111, 9.848, 16.742], [8.525, 7.506, 23.849], [8.812, 5.631, 21.312], [9.675, 4.558, 22.836], [6.192, 1.404, 21.849], [5.812, 1.172, 16.15], [3.215, 1.564, 22.2], [5.395, 4.845, 21.428], [9.921, 3.609, 16.249], [2.83, 4.47, 22.68], [3.479, 9.947, 23.442], [8.984, 8.462, 21.367], [6.887, 3.326, 21.694], [5.858, 5.626, 14.654], [5.978, 7.313, 17.245], [1.005, 5.228, 17.592], [10.758, 6.218, 23.322], [4.674, 8.385, 22.912], [4.515, 9.954, 13.615], [10.078, 8.56, 19.679], [5.132, 3.105, 23.757], [5.993, 9.966, 23.402], [8.52, 2.745, 22.741], [0.6, 6.908, 19.518], [1.873, 2.73, 17.256], [1.237, 1.251, 18.851], [10.055, 2.281, 18.734], [9.886, 1.25, 22.619], [8.574, 7.437, 18.721], [0.707, -0.2, 23.23], [9.417, 0.598, 15.172], [8.302, 1.463, 19.041], [7.329, 10.065, 21.776], [3.791, 3.095, 18.205], [3.955, 0.577, 15.288], [3.378, 6.798, 23.138], [2.188, -0.332, 21.709], [5.849, 8.494, 14.194], [1.794, 6.275, 21.931], [6.299, 8.219, 21.509], [4.056, 9.706, 20.929], [0.557, 4.554, 21.188], [1.336, 8.244, 22.045], [6.866, -0.373, 19.585], [9.318, 9.979, 18.367], [4.226, 0.999, 12.366], [9.413, 9.504, 11.802], [7.815, 3.244, 19.929], [7.968, 9.017, 16.191], [3.782, 4.995, 18.06], [7.376, 1.42, 17.314], [1.216, -0.002, 17.022], [1.624, 4.052, 15.076], [8.29, 5.741, 15.064], [7.918, 9.623, 13.812], [6.358, 0.804, 14.285], [0.041, 2.378, 14.2], [6.892, 2.13, 11.758], [1.739, 7.347, 13.927], [5.912, 5.928, 11.654], [9.549, 5.026, 19.192], [3.932, 4.16, 14.48]]}, "run_times": ["melt and quench of 2 cells with the learned potential PET-MAD, 64 runs (162 atoms): 4,202 to 8,250 s each on 4 vCPUs (AMD EPYC).", "r²SCAN relaxation, 127 runs (162 atoms): 141 to 1,299 s each on 16 vCPUs (AMD EPYC, Intel Xeon).", "HSE06 single point, 4 runs (162 atoms): 503 to 770 s each on 16 vCPUs (AMD EPYC, Intel Xeon)."]}